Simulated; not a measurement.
{"series": "the passivants of one O vacancy (at O246, a vacancy of O) in a stack of Al₂O₃ on As-terminated In₀.₅Ga₀.₅As(001), by the passivant", "what_changes": "the passivant", "about": "These values are gathered from the members' own records, and the series may have further members that aren't given here. A pair of members is compared in the methods that have both. The methods disagree on it if two put it in opposite orders, each by more than any stated margin, and it's otherwise too close to tell if one is within that margin. Signs are counted likewise. A percentage is null where the mean size is within the margin. Agreement between methods doesn't show that they're right.", "quantities": [{"quantity": "the binding energy against the free atoms or radicals, in eV, with the Fermi level at mid-gap in In₀.₅Ga₀.₅As", "methods_and_checks": ["Plane-wave PAW DFT, with waves that fade out about a cutoff of 510 eV and end at 561, the one k-point (¼, ¼, ¼) and 0.01 eV of Gaussian smearing. The meta-GGA r²SCAN and the screened hybrid HSE06 each relaxed all the atoms, at a fixed lattice. The learned potential PET-MAD proposed the forms. Each defect is in its lowest held charge, and a group such as OH is whole unless a note says otherwise. A layer's band edges are calculated apart, in the same functional on a k-mesh, and lined up by the potential at its inner atoms. They are the bulk material's, and lack a thin layer's confinement, though a monolayer's are those of the lone sheet. A crystal's have r²SCAN's shift from spin–orbit coupling, which nothing else has, and a glass's lie in the tails of its bands. Against 10 measured activation energies of H₂'s reaction with dangling bonds and of the H's loss, with zero-point terms, HSE06 was 0.35 eV off on average (16% of their size). That missed our marks, but beat predicting no change between like cases. The others' mean misses were: HISS 0.36 eV (17%), r²SCAN 0.39 eV (18%). At the Si and Ge of a channel, its barriers counted from H₂ in the gas were on average 0.33 eV too low (21%), and its energies to free an H atom 0.48 eV too high (18%). Some of the measured barriers count from H₂ dissolved in the oxide, which could move that first error by 0.1 eV (6%) either way. Those are all in Si, SiGe, SiC or SiO₂, and no other material's, passivant's or step's energy was checked. r²SCAN's anharmonic X–H stretches were on average 2.6% from 12 measured ones, some of them on free surfaces. That failed our check, as it did no better between like cases than predicting no change. Against 10 measured levels of dangling bonds at Si and SiC under SiO₂, HSE06 was 0.58 eV off on average (28% of the gap). That failed our check, as it did no better between like cases than predicting no change. On Si its +1/0 levels were on average 0.31 eV too low (28%), and its 0/−1 levels 0.13 eV too high (12%). On SiC those of a C adatom over a second-layer C, which may not be the measured centre, were 2.01 eV too high (62%). Against 46 measured levels of main-group defects in bulk crystals, placed in the middle of such stacks' channels, HSE06 gave a value for 43, and was 0.13 eV off on average (7% of the gap). That missed our marks, but beat predicting no change between like cases. Against 24 measured levels of transition metals placed likewise, HSE06 was 0.18 eV off on average (13% of the gap). That passed our check. Against 9 measured levels in insulators, which are less surely assigned, HSE06 gave a value for 7, and was 0.54 eV off on average (8% of the insulator's calculated gap), mostly too low. That missed our marks, but beat predicting no change between like cases. Against 36 measured valence offsets at insulators, HSE06 was 0.73 eV off on average (36% of their size), mostly too low. That missed our marks, but beat predicting no change between like cases. HSE06's isotropic hyperfine couplings were a median of 22% from 9 measured ones. That missed our marks, but beat predicting no change between like cases. For Al₂O₃ on As-terminated In₀.₅Ga₀.₅As(001), the HSE06 barrier for holes from In₀.₅Ga₀.₅As into amorphous Al₂O₃, as a mean over its interfaces, is 1.17 eV (44%) over one laboratory's measurement. For Al₂O₃ on As-terminated In₀.₅Ga₀.₅As(001), the HSE06 barrier for electrons from the valence edge of In₀.₅Ga₀.₅As into amorphous Al₂O₃, as a mean over its interfaces, is 1.76 eV (52%) under the median of 2 laboratories' measurements. On Al₂O₃ on As-terminated In₀.₅Ga₀.₅As(001): Its faces' As was allowed to bond to the film's metal but not to O, which sets a large dipole. Seven As atoms there are threefold. In HSE06 the film's bands, and probably its defects' levels with them, lie 1.7 eV lower against the channel than on a cation-terminated (001) face, and the barrier for electrons is 1.1 eV in place of 2.8. Measured barriers are nearer the latter."], "members": [{"member": "2 F", "note": "Bare: In HSE06 these atoms have left their sites in the clean stack, by up to 2.2 Å: in charge 0, As103. The energies and levels of such a charge include that rearrangement.", "HSE06": 10.85, "HISS": 11.19, "r²SCAN": 11.45}, {"member": "2 H", "note": "Bare: In HSE06 these atoms have left their sites in the clean stack, by up to 2.2 Å: in charge 0, As103. The energies and levels of such a charge include that rearrangement. With the passivant: In charge −2 the atoms ended in different forms in HSE06 and r²SCAN, so part of their difference is one of structure.", "HSE06": 4.39, "HISS": 4.49, "r²SCAN": 4.55}, {"member": "Cl", "note": "At mid-gap HSE06 has the charge 0 when bare, and +1 with the passivant. In HSE06's charge −1 the passivated vacancy has moved or spread, by the test that the bare one has. Such a charge's energies and levels include that rearrangement. Bare: In HSE06 these atoms have left their sites in the clean stack, by up to 2.2 Å: in charge 0, As103. The energies and levels of such a charge include that rearrangement. With the passivant: In HSE06 these atoms have left their sites in the clean stack, by up to 1.7 Å: in charge −1, O151. The energies and levels of such a charge include that rearrangement. With the passivant: In charge −1 the atoms ended in different forms in HSE06 and r²SCAN, so part of their difference is one of structure.", "HSE06": 2.2, "HISS": 2.26}, {"member": "F", "note": "At mid-gap HSE06 has the charge 0 when bare, and +1 with the passivant. Bare: In HSE06 these atoms have left their sites in the clean stack, by up to 2.2 Å: in charge 0, As103. The energies and levels of such a charge include that rearrangement.", "HSE06": 4.74, "HISS": 4.83, "r²SCAN": 5.03}, {"member": "H", "note": "At mid-gap HSE06 has the charge 0 when bare, and +1 with the passivant. In HSE06's charge +1 the passivant has left the vacancy's neighbours, and bonds only to O191. The stack's own As103 lies within 1.2 Å of the vacant site, so that charge's energies and levels aren't those of an open vacancy. Bare: In HSE06 these atoms have left their sites in the clean stack, by up to 2.2 Å: in charge 0, As103. The energies and levels of such a charge include that rearrangement. With the passivant: In HSE06 these atoms have left their sites in the clean stack, by up to 2.1 Å: in charge +1, As103. The energies and levels of such a charge include that rearrangement. With the passivant: In HSE06's charge +1 the vacancy isn't open. As in the bare defect, As103 has moved to 1.1 Å from the vacant site and bonded to two of its Al. Charge 0 and −1 lack that, and have the H in the vacancy, so their levels with +1 join two forms."}, {"member": "N", "note": "At mid-gap HSE06 has the charge 0 when bare, and −1 with the passivant. Bare: In HSE06 these atoms have left their sites in the clean stack, by up to 2.2 Å: in charge 0, As103. The energies and levels of such a charge include that rearrangement.", "HSE06": 6.03, "HISS": 6.05, "r²SCAN": 6.06}, {"member": "NH", "note": "Bare: In HSE06 these atoms have left their sites in the clean stack, by up to 2.2 Å: in charge 0, As103. The energies and levels of such a charge include that rearrangement.", "HSE06": 5.52, "HISS": 5.63, "r²SCAN": 5.68}, {"member": "S", "note": "Bare: In HSE06 these atoms have left their sites in the clean stack, by up to 2.2 Å: in charge 0, As103. The energies and levels of such a charge include that rearrangement.", "HSE06": 4.07, "HISS": 4.12, "r²SCAN": 4.26}]}, {"quantity": "the energy that passivation takes up, in eV, with atoms exchanged with their elements and the Fermi level at mid-gap in In₀.₅Ga₀.₅As", "methods_and_checks": ["Plane-wave PAW DFT, with waves that fade out about a cutoff of 510 eV and end at 561, the one k-point (¼, ¼, ¼) and 0.01 eV of Gaussian smearing. The meta-GGA r²SCAN and the screened hybrid HSE06 each relaxed all the atoms, at a fixed lattice. The learned potential PET-MAD proposed the forms. Each defect is in its lowest held charge, and a group such as OH is whole unless a note says otherwise. A layer's band edges are calculated apart, in the same functional on a k-mesh, and lined up by the potential at its inner atoms. They are the bulk material's, and lack a thin layer's confinement, though a monolayer's are those of the lone sheet. A crystal's have r²SCAN's shift from spin–orbit coupling, which nothing else has, and a glass's lie in the tails of its bands. Against 10 measured activation energies of H₂'s reaction with dangling bonds and of the H's loss, with zero-point terms, HSE06 was 0.35 eV off on average (16% of their size). That missed our marks, but beat predicting no change between like cases. The others' mean misses were: HISS 0.36 eV (17%), r²SCAN 0.39 eV (18%). At the Si and Ge of a channel, its barriers counted from H₂ in the gas were on average 0.33 eV too low (21%), and its energies to free an H atom 0.48 eV too high (18%). Some of the measured barriers count from H₂ dissolved in the oxide, which could move that first error by 0.1 eV (6%) either way. Those are all in Si, SiGe, SiC or SiO₂, and no other material's, passivant's or step's energy was checked. r²SCAN's anharmonic X–H stretches were on average 2.6% from 12 measured ones, some of them on free surfaces. That failed our check, as it did no better between like cases than predicting no change. Against 10 measured levels of dangling bonds at Si and SiC under SiO₂, HSE06 was 0.58 eV off on average (28% of the gap). That failed our check, as it did no better between like cases than predicting no change. On Si its +1/0 levels were on average 0.31 eV too low (28%), and its 0/−1 levels 0.13 eV too high (12%). On SiC those of a C adatom over a second-layer C, which may not be the measured centre, were 2.01 eV too high (62%). Against 46 measured levels of main-group defects in bulk crystals, placed in the middle of such stacks' channels, HSE06 gave a value for 43, and was 0.13 eV off on average (7% of the gap). That missed our marks, but beat predicting no change between like cases. Against 24 measured levels of transition metals placed likewise, HSE06 was 0.18 eV off on average (13% of the gap). That passed our check. Against 9 measured levels in insulators, which are less surely assigned, HSE06 gave a value for 7, and was 0.54 eV off on average (8% of the insulator's calculated gap), mostly too low. That missed our marks, but beat predicting no change between like cases. Against 36 measured valence offsets at insulators, HSE06 was 0.73 eV off on average (36% of their size), mostly too low. That missed our marks, but beat predicting no change between like cases. HSE06's isotropic hyperfine couplings were a median of 22% from 9 measured ones. That missed our marks, but beat predicting no change between like cases. For Al₂O₃ on As-terminated In₀.₅Ga₀.₅As(001), the HSE06 barrier for holes from In₀.₅Ga₀.₅As into amorphous Al₂O₃, as a mean over its interfaces, is 1.17 eV (44%) over one laboratory's measurement. For Al₂O₃ on As-terminated In₀.₅Ga₀.₅As(001), the HSE06 barrier for electrons from the valence edge of In₀.₅Ga₀.₅As into amorphous Al₂O₃, as a mean over its interfaces, is 1.76 eV (52%) under the median of 2 laboratories' measurements. On Al₂O₃ on As-terminated In₀.₅Ga₀.₅As(001): Its faces' As was allowed to bond to the film's metal but not to O, which sets a large dipole. Seven As atoms there are threefold. In HSE06 the film's bands, and probably its defects' levels with them, lie 1.7 eV lower against the channel than on a cation-terminated (001) face, and the barrier for electrons is 1.1 eV in place of 2.8. Measured barriers are nearer the latter."], "members": [{"member": "2 F", "note": "Bare: In HSE06 these atoms have left their sites in the clean stack, by up to 2.2 Å: in charge 0, As103. The energies and levels of such a charge include that rearrangement.", "HSE06": -9.3, "HISS": -9.89, "r²SCAN": -9.74}, {"member": "2 H", "note": "Bare: In HSE06 these atoms have left their sites in the clean stack, by up to 2.2 Å: in charge 0, As103. The energies and levels of such a charge include that rearrangement. With the passivant: In charge −2 the atoms ended in different forms in HSE06 and r²SCAN, so part of their difference is one of structure.", "HISS": 0.04, "r²SCAN": 0.12}, {"member": "2 N in place of 2 O beside it", "note": "Bare: In HSE06 these atoms have left their sites in the clean stack, by up to 2.2 Å: in charge 0, As103. The energies and levels of such a charge include that rearrangement. With the passivant: In HSE06 these atoms have left their sites in the clean stack, by up to 2.2 Å: in charge 0, Al119, Al180 and Al213; in charge −2, N248. The energies and levels of such a charge include that rearrangement. With the passivant: In charge −2 the atoms ended in different forms in HSE06 and r²SCAN, so part of their difference is one of structure. With the passivant: In HSE06's charge 0 the stack has rebonded well beyond the defect, and an atom over 5 Å away has moved by over 1 Å. Its energy and levels include that rearrangement.", "HSE06": 6.49, "HISS": 6.82, "r²SCAN": 6.43}, {"member": "Cl", "note": "At mid-gap HSE06 has the charge 0 when bare, and +1 with the passivant. In HSE06's charge −1 the passivated vacancy has moved or spread, by the test that the bare one has. Such a charge's energies and levels include that rearrangement. Bare: In HSE06 these atoms have left their sites in the clean stack, by up to 2.2 Å: in charge 0, As103. The energies and levels of such a charge include that rearrangement. With the passivant: In HSE06 these atoms have left their sites in the clean stack, by up to 1.7 Å: in charge −1, O151. The energies and levels of such a charge include that rearrangement. With the passivant: In charge −1 the atoms ended in different forms in HSE06 and r²SCAN, so part of their difference is one of structure.", "HSE06": -0.89, "HISS": -1.05, "r²SCAN": -1.1}, {"member": "F", "note": "At mid-gap HSE06 has the charge 0 when bare, and +1 with the passivant. Bare: In HSE06 these atoms have left their sites in the clean stack, by up to 2.2 Å: in charge 0, As103. The energies and levels of such a charge include that rearrangement.", "HSE06": -3.96, "HISS": -4.18, "r²SCAN": -4.18}, {"member": "H", "note": "At mid-gap HSE06 has the charge 0 when bare, and +1 with the passivant. In HSE06's charge +1 the passivant has left the vacancy's neighbours, and bonds only to O191. The stack's own As103 lies within 1.2 Å of the vacant site, so that charge's energies and levels aren't those of an open vacancy. Bare: In HSE06 these atoms have left their sites in the clean stack, by up to 2.2 Å: in charge 0, As103. The energies and levels of such a charge include that rearrangement. With the passivant: In HSE06 these atoms have left their sites in the clean stack, by up to 2.1 Å: in charge +1, As103. The energies and levels of such a charge include that rearrangement. With the passivant: In HSE06's charge +1 the vacancy isn't open. As in the bare defect, As103 has moved to 1.1 Å from the vacant site and bonded to two of its Al. Charge 0 and −1 lack that, and have the H in the vacancy, so their levels with +1 join two forms.", "HSE06": 0.1, "r²SCAN": 0.2}, {"member": "N", "note": "At mid-gap HSE06 has the charge 0 when bare, and −1 with the passivant. Bare: In HSE06 these atoms have left their sites in the clean stack, by up to 2.2 Å: in charge 0, As103. The energies and levels of such a charge include that rearrangement.", "HSE06": -1.13, "HISS": -1.36, "r²SCAN": -1.28}, {"member": "NH", "note": "Bare: In HSE06 these atoms have left their sites in the clean stack, by up to 2.2 Å: in charge 0, As103. The energies and levels of such a charge include that rearrangement.", "HSE06": -2.06, "r²SCAN": -2.22}, {"member": "S", "note": "Bare: In HSE06 these atoms have left their sites in the clean stack, by up to 2.2 Å: in charge 0, As103. The energies and levels of such a charge include that rearrangement.", "HSE06": -1.23, "r²SCAN": -1.31}]}, {"quantity": "the level +1/0 with the passivant, in eV over the valence edge of In₀.₅Ga₀.₅As", "methods_and_checks": ["Plane-wave PAW DFT, with waves that fade out about a cutoff of 510 eV and end at 561, the one k-point (¼, ¼, ¼) and 0.01 eV of Gaussian smearing. The meta-GGA r²SCAN and the screened hybrid HSE06 each relaxed all the atoms, at a fixed lattice. The learned potential PET-MAD proposed the forms. Each defect is in its lowest held charge, and a group such as OH is whole unless a note says otherwise. A layer's band edges are calculated apart, in the same functional on a k-mesh, and lined up by the potential at its inner atoms. They are the bulk material's, and lack a thin layer's confinement, though a monolayer's are those of the lone sheet. A crystal's have r²SCAN's shift from spin–orbit coupling, which nothing else has, and a glass's lie in the tails of its bands. Against 10 measured activation energies of H₂'s reaction with dangling bonds and of the H's loss, with zero-point terms, HSE06 was 0.35 eV off on average (16% of their size). That missed our marks, but beat predicting no change between like cases. The others' mean misses were: HISS 0.36 eV (17%), r²SCAN 0.39 eV (18%). At the Si and Ge of a channel, its barriers counted from H₂ in the gas were on average 0.33 eV too low (21%), and its energies to free an H atom 0.48 eV too high (18%). Some of the measured barriers count from H₂ dissolved in the oxide, which could move that first error by 0.1 eV (6%) either way. Those are all in Si, SiGe, SiC or SiO₂, and no other material's, passivant's or step's energy was checked. r²SCAN's anharmonic X–H stretches were on average 2.6% from 12 measured ones, some of them on free surfaces. That failed our check, as it did no better between like cases than predicting no change. Against 10 measured levels of dangling bonds at Si and SiC under SiO₂, HSE06 was 0.58 eV off on average (28% of the gap). That failed our check, as it did no better between like cases than predicting no change. On Si its +1/0 levels were on average 0.31 eV too low (28%), and its 0/−1 levels 0.13 eV too high (12%). On SiC those of a C adatom over a second-layer C, which may not be the measured centre, were 2.01 eV too high (62%). Against 46 measured levels of main-group defects in bulk crystals, placed in the middle of such stacks' channels, HSE06 gave a value for 43, and was 0.13 eV off on average (7% of the gap). That missed our marks, but beat predicting no change between like cases. Against 24 measured levels of transition metals placed likewise, HSE06 was 0.18 eV off on average (13% of the gap). That passed our check. Against 9 measured levels in insulators, which are less surely assigned, HSE06 gave a value for 7, and was 0.54 eV off on average (8% of the insulator's calculated gap), mostly too low. That missed our marks, but beat predicting no change between like cases. Against 36 measured valence offsets at insulators, HSE06 was 0.73 eV off on average (36% of their size), mostly too low. That missed our marks, but beat predicting no change between like cases. HSE06's isotropic hyperfine couplings were a median of 22% from 9 measured ones. That missed our marks, but beat predicting no change between like cases. For Al₂O₃ on As-terminated In₀.₅Ga₀.₅As(001), the HSE06 barrier for holes from In₀.₅Ga₀.₅As into amorphous Al₂O₃, as a mean over its interfaces, is 1.17 eV (44%) over one laboratory's measurement. For Al₂O₃ on As-terminated In₀.₅Ga₀.₅As(001), the HSE06 barrier for electrons from the valence edge of In₀.₅Ga₀.₅As into amorphous Al₂O₃, as a mean over its interfaces, is 1.76 eV (52%) under the median of 2 laboratories' measurements. On Al₂O₃ on As-terminated In₀.₅Ga₀.₅As(001): Its faces' As was allowed to bond to the film's metal but not to O, which sets a large dipole. Seven As atoms there are threefold. In HSE06 the film's bands, and probably its defects' levels with them, lie 1.7 eV lower against the channel than on a cation-terminated (001) face, and the barrier for electrons is 1.1 eV in place of 2.8. Measured barriers are nearer the latter."], "members": [{"member": "2 H", "note": "In HSE06 these two charges are never the lowest together. Bare: In HSE06 these atoms have left their sites in the clean stack, by up to 2.2 Å: in charge 0, As103. The energies and levels of such a charge include that rearrangement. With the passivant: In charge −2 the atoms ended in different forms in HSE06 and r²SCAN, so part of their difference is one of structure.", "HSE06": -1.33, "HISS": -1.21}, {"member": "Cl", "note": "In HSE06 these two charges are never the lowest together. In HSE06's charge −1 the passivated vacancy has moved or spread, by the test that the bare one has. Such a charge's energies and levels include that rearrangement. Bare: In HSE06 these atoms have left their sites in the clean stack, by up to 2.2 Å: in charge 0, As103. The energies and levels of such a charge include that rearrangement. With the passivant: In HSE06 these atoms have left their sites in the clean stack, by up to 1.7 Å: in charge −1, O151. The energies and levels of such a charge include that rearrangement. With the passivant: In charge −1 the atoms ended in different forms in HSE06 and r²SCAN, so part of their difference is one of structure.", "HSE06": 0.88, "HISS": 1.07, "TASK": 0.9}, {"member": "H", "note": "In HSE06 these two charges are never the lowest together. In HSE06's charge +1 the passivant has left the vacancy's neighbours, and bonds only to O191. The stack's own As103 lies within 1.2 Å of the vacant site, so that charge's energies and levels aren't those of an open vacancy. Bare: In HSE06 these atoms have left their sites in the clean stack, by up to 2.2 Å: in charge 0, As103. The energies and levels of such a charge include that rearrangement. With the passivant: In HSE06 these atoms have left their sites in the clean stack, by up to 2.1 Å: in charge +1, As103. The energies and levels of such a charge include that rearrangement. With the passivant: In HSE06's charge +1 the vacancy isn't open. As in the bare defect, As103 has moved to 1.1 Å from the vacant site and bonded to two of its Al. Charge 0 and −1 lack that, and have the H in the vacancy, so their levels with +1 join two forms."}, {"member": "N", "note": "In HSE06 these two charges are never the lowest together. Bare: In HSE06 these atoms have left their sites in the clean stack, by up to 2.2 Å: in charge 0, As103. The energies and levels of such a charge include that rearrangement.", "HSE06": 0.04, "HISS": 0.12, "TASK": -0.17, "r²SCAN": -0.22}]}, {"quantity": "the level 0/−1 with the passivant, in eV over the valence edge of In₀.₅Ga₀.₅As", "methods_and_checks": ["Plane-wave PAW DFT, with waves that fade out about a cutoff of 510 eV and end at 561, the one k-point (¼, ¼, ¼) and 0.01 eV of Gaussian smearing. The meta-GGA r²SCAN and the screened hybrid HSE06 each relaxed all the atoms, at a fixed lattice. The learned potential PET-MAD proposed the forms. Each defect is in its lowest held charge, and a group such as OH is whole unless a note says otherwise. A layer's band edges are calculated apart, in the same functional on a k-mesh, and lined up by the potential at its inner atoms. They are the bulk material's, and lack a thin layer's confinement, though a monolayer's are those of the lone sheet. A crystal's have r²SCAN's shift from spin–orbit coupling, which nothing else has, and a glass's lie in the tails of its bands. Against 10 measured activation energies of H₂'s reaction with dangling bonds and of the H's loss, with zero-point terms, HSE06 was 0.35 eV off on average (16% of their size). That missed our marks, but beat predicting no change between like cases. The others' mean misses were: HISS 0.36 eV (17%), r²SCAN 0.39 eV (18%). At the Si and Ge of a channel, its barriers counted from H₂ in the gas were on average 0.33 eV too low (21%), and its energies to free an H atom 0.48 eV too high (18%). Some of the measured barriers count from H₂ dissolved in the oxide, which could move that first error by 0.1 eV (6%) either way. Those are all in Si, SiGe, SiC or SiO₂, and no other material's, passivant's or step's energy was checked. r²SCAN's anharmonic X–H stretches were on average 2.6% from 12 measured ones, some of them on free surfaces. That failed our check, as it did no better between like cases than predicting no change. Against 10 measured levels of dangling bonds at Si and SiC under SiO₂, HSE06 was 0.58 eV off on average (28% of the gap). That failed our check, as it did no better between like cases than predicting no change. On Si its +1/0 levels were on average 0.31 eV too low (28%), and its 0/−1 levels 0.13 eV too high (12%). On SiC those of a C adatom over a second-layer C, which may not be the measured centre, were 2.01 eV too high (62%). Against 46 measured levels of main-group defects in bulk crystals, placed in the middle of such stacks' channels, HSE06 gave a value for 43, and was 0.13 eV off on average (7% of the gap). That missed our marks, but beat predicting no change between like cases. Against 24 measured levels of transition metals placed likewise, HSE06 was 0.18 eV off on average (13% of the gap). That passed our check. Against 9 measured levels in insulators, which are less surely assigned, HSE06 gave a value for 7, and was 0.54 eV off on average (8% of the insulator's calculated gap), mostly too low. That missed our marks, but beat predicting no change between like cases. Against 36 measured valence offsets at insulators, HSE06 was 0.73 eV off on average (36% of their size), mostly too low. That missed our marks, but beat predicting no change between like cases. HSE06's isotropic hyperfine couplings were a median of 22% from 9 measured ones. That missed our marks, but beat predicting no change between like cases. For Al₂O₃ on As-terminated In₀.₅Ga₀.₅As(001), the HSE06 barrier for holes from In₀.₅Ga₀.₅As into amorphous Al₂O₃, as a mean over its interfaces, is 1.17 eV (44%) over one laboratory's measurement. For Al₂O₃ on As-terminated In₀.₅Ga₀.₅As(001), the HSE06 barrier for electrons from the valence edge of In₀.₅Ga₀.₅As into amorphous Al₂O₃, as a mean over its interfaces, is 1.76 eV (52%) under the median of 2 laboratories' measurements. On Al₂O₃ on As-terminated In₀.₅Ga₀.₅As(001): Its faces' As was allowed to bond to the film's metal but not to O, which sets a large dipole. Seven As atoms there are threefold. In HSE06 the film's bands, and probably its defects' levels with them, lie 1.7 eV lower against the channel than on a cation-terminated (001) face, and the barrier for electrons is 1.1 eV in place of 2.8. Measured barriers are nearer the latter."], "members": [{"member": "2 H", "note": "In HSE06 these two charges are never the lowest together. Bare: In HSE06 these atoms have left their sites in the clean stack, by up to 2.2 Å: in charge 0, As103. The energies and levels of such a charge include that rearrangement. With the passivant: In charge −2 the atoms ended in different forms in HSE06 and r²SCAN, so part of their difference is one of structure.", "HSE06": 1.31, "HISS": 1.47, "TASK": 1.15}, {"member": "2 N in place of 2 O beside it", "note": "In HSE06 these two charges are never the lowest together. Bare: In HSE06 these atoms have left their sites in the clean stack, by up to 2.2 Å: in charge 0, As103. The energies and levels of such a charge include that rearrangement. With the passivant: In HSE06 these atoms have left their sites in the clean stack, by up to 2.2 Å: in charge 0, Al119, Al180 and Al213; in charge −2, N248. The energies and levels of such a charge include that rearrangement. With the passivant: In charge −2 the atoms ended in different forms in HSE06 and r²SCAN, so part of their difference is one of structure. With the passivant: In HSE06's charge 0 the stack has rebonded well beyond the defect, and an atom over 5 Å away has moved by over 1 Å. Its energy and levels include that rearrangement."}, {"member": "Cl", "note": "In HSE06 these two charges are never the lowest together. In HSE06's charge −1 the passivated vacancy has moved or spread, by the test that the bare one has. Such a charge's energies and levels include that rearrangement. Bare: In HSE06 these atoms have left their sites in the clean stack, by up to 2.2 Å: in charge 0, As103. The energies and levels of such a charge include that rearrangement. With the passivant: In HSE06 these atoms have left their sites in the clean stack, by up to 1.7 Å: in charge −1, O151. The energies and levels of such a charge include that rearrangement. With the passivant: In charge −1 the atoms ended in different forms in HSE06 and r²SCAN, so part of their difference is one of structure.", "HSE06": 0.29, "HISS": 0.45, "TASK": 0.45, "r²SCAN": 0.2}, {"member": "H", "note": "In HSE06 these two charges are never the lowest together. In HSE06's charge +1 the passivant has left the vacancy's neighbours, and bonds only to O191. The stack's own As103 lies within 1.2 Å of the vacant site, so that charge's energies and levels aren't those of an open vacancy. Bare: In HSE06 these atoms have left their sites in the clean stack, by up to 2.2 Å: in charge 0, As103. The energies and levels of such a charge include that rearrangement. With the passivant: In HSE06 these atoms have left their sites in the clean stack, by up to 2.1 Å: in charge +1, As103. The energies and levels of such a charge include that rearrangement. With the passivant: In HSE06's charge +1 the vacancy isn't open. As in the bare defect, As103 has moved to 1.1 Å from the vacant site and bonded to two of its Al. Charge 0 and −1 lack that, and have the H in the vacancy, so their levels with +1 join two forms.", "HSE06": 0.03, "HISS": 0.19, "TASK": 0.3, "r²SCAN": -0.05}, {"member": "N", "note": "In HSE06 these two charges are never the lowest together. Bare: In HSE06 these atoms have left their sites in the clean stack, by up to 2.2 Å: in charge 0, As103. The energies and levels of such a charge include that rearrangement.", "HSE06": -0.59, "HISS": -0.61, "TASK": -0.41, "r²SCAN": -0.57}]}, {"quantity": "the level 0/−2 with the passivant, in eV over the valence edge of In₀.₅Ga₀.₅As", "methods_and_checks": ["Plane-wave PAW DFT, with waves that fade out about a cutoff of 510 eV and end at 561, the one k-point (¼, ¼, ¼) and 0.01 eV of Gaussian smearing. The meta-GGA r²SCAN and the screened hybrid HSE06 each relaxed all the atoms, at a fixed lattice. The learned potential PET-MAD proposed the forms. Each defect is in its lowest held charge, and a group such as OH is whole unless a note says otherwise. A layer's band edges are calculated apart, in the same functional on a k-mesh, and lined up by the potential at its inner atoms. They are the bulk material's, and lack a thin layer's confinement, though a monolayer's are those of the lone sheet. A crystal's have r²SCAN's shift from spin–orbit coupling, which nothing else has, and a glass's lie in the tails of its bands. Against 10 measured activation energies of H₂'s reaction with dangling bonds and of the H's loss, with zero-point terms, HSE06 was 0.35 eV off on average (16% of their size). That missed our marks, but beat predicting no change between like cases. The others' mean misses were: HISS 0.36 eV (17%), r²SCAN 0.39 eV (18%). At the Si and Ge of a channel, its barriers counted from H₂ in the gas were on average 0.33 eV too low (21%), and its energies to free an H atom 0.48 eV too high (18%). Some of the measured barriers count from H₂ dissolved in the oxide, which could move that first error by 0.1 eV (6%) either way. Those are all in Si, SiGe, SiC or SiO₂, and no other material's, passivant's or step's energy was checked. r²SCAN's anharmonic X–H stretches were on average 2.6% from 12 measured ones, some of them on free surfaces. That failed our check, as it did no better between like cases than predicting no change. Against 10 measured levels of dangling bonds at Si and SiC under SiO₂, HSE06 was 0.58 eV off on average (28% of the gap). That failed our check, as it did no better between like cases than predicting no change. On Si its +1/0 levels were on average 0.31 eV too low (28%), and its 0/−1 levels 0.13 eV too high (12%). On SiC those of a C adatom over a second-layer C, which may not be the measured centre, were 2.01 eV too high (62%). Against 46 measured levels of main-group defects in bulk crystals, placed in the middle of such stacks' channels, HSE06 gave a value for 43, and was 0.13 eV off on average (7% of the gap). That missed our marks, but beat predicting no change between like cases. Against 24 measured levels of transition metals placed likewise, HSE06 was 0.18 eV off on average (13% of the gap). That passed our check. Against 9 measured levels in insulators, which are less surely assigned, HSE06 gave a value for 7, and was 0.54 eV off on average (8% of the insulator's calculated gap), mostly too low. That missed our marks, but beat predicting no change between like cases. Against 36 measured valence offsets at insulators, HSE06 was 0.73 eV off on average (36% of their size), mostly too low. That missed our marks, but beat predicting no change between like cases. HSE06's isotropic hyperfine couplings were a median of 22% from 9 measured ones. That missed our marks, but beat predicting no change between like cases. For Al₂O₃ on As-terminated In₀.₅Ga₀.₅As(001), the HSE06 barrier for holes from In₀.₅Ga₀.₅As into amorphous Al₂O₃, as a mean over its interfaces, is 1.17 eV (44%) over one laboratory's measurement. For Al₂O₃ on As-terminated In₀.₅Ga₀.₅As(001), the HSE06 barrier for electrons from the valence edge of In₀.₅Ga₀.₅As into amorphous Al₂O₃, as a mean over its interfaces, is 1.76 eV (52%) under the median of 2 laboratories' measurements. On Al₂O₃ on As-terminated In₀.₅Ga₀.₅As(001): Its faces' As was allowed to bond to the film's metal but not to O, which sets a large dipole. Seven As atoms there are threefold. In HSE06 the film's bands, and probably its defects' levels with them, lie 1.7 eV lower against the channel than on a cation-terminated (001) face, and the barrier for electrons is 1.1 eV in place of 2.8. Measured barriers are nearer the latter."], "members": [{"member": "2 H", "note": "Bare: In HSE06 these atoms have left their sites in the clean stack, by up to 2.2 Å: in charge 0, As103. The energies and levels of such a charge include that rearrangement. With the passivant: In charge −2 the atoms ended in different forms in HSE06 and r²SCAN, so part of their difference is one of structure.", "HSE06": 0.78, "HISS": 0.96, "TASK": 0.66, "r²SCAN": 0.53}, {"member": "2 N in place of 2 O beside it", "note": "Bare: In HSE06 these atoms have left their sites in the clean stack, by up to 2.2 Å: in charge 0, As103. The energies and levels of such a charge include that rearrangement. With the passivant: In HSE06 these atoms have left their sites in the clean stack, by up to 2.2 Å: in charge 0, Al119, Al180 and Al213; in charge −2, N248. The energies and levels of such a charge include that rearrangement. With the passivant: In charge −2 the atoms ended in different forms in HSE06 and r²SCAN, so part of their difference is one of structure. With the passivant: In HSE06's charge 0 the stack has rebonded well beyond the defect, and an atom over 5 Å away has moved by over 1 Å. Its energy and levels include that rearrangement."}]}, {"quantity": "the level −1/−2 with the passivant, in eV over the valence edge of In₀.₅Ga₀.₅As", "methods_and_checks": ["Plane-wave PAW DFT, with waves that fade out about a cutoff of 510 eV and end at 561, the one k-point (¼, ¼, ¼) and 0.01 eV of Gaussian smearing. The meta-GGA r²SCAN and the screened hybrid HSE06 each relaxed all the atoms, at a fixed lattice. The learned potential PET-MAD proposed the forms. Each defect is in its lowest held charge, and a group such as OH is whole unless a note says otherwise. A layer's band edges are calculated apart, in the same functional on a k-mesh, and lined up by the potential at its inner atoms. They are the bulk material's, and lack a thin layer's confinement, though a monolayer's are those of the lone sheet. A crystal's have r²SCAN's shift from spin–orbit coupling, which nothing else has, and a glass's lie in the tails of its bands. Against 10 measured activation energies of H₂'s reaction with dangling bonds and of the H's loss, with zero-point terms, HSE06 was 0.35 eV off on average (16% of their size). That missed our marks, but beat predicting no change between like cases. The others' mean misses were: HISS 0.36 eV (17%), r²SCAN 0.39 eV (18%). At the Si and Ge of a channel, its barriers counted from H₂ in the gas were on average 0.33 eV too low (21%), and its energies to free an H atom 0.48 eV too high (18%). Some of the measured barriers count from H₂ dissolved in the oxide, which could move that first error by 0.1 eV (6%) either way. Those are all in Si, SiGe, SiC or SiO₂, and no other material's, passivant's or step's energy was checked. r²SCAN's anharmonic X–H stretches were on average 2.6% from 12 measured ones, some of them on free surfaces. That failed our check, as it did no better between like cases than predicting no change. Against 10 measured levels of dangling bonds at Si and SiC under SiO₂, HSE06 was 0.58 eV off on average (28% of the gap). That failed our check, as it did no better between like cases than predicting no change. On Si its +1/0 levels were on average 0.31 eV too low (28%), and its 0/−1 levels 0.13 eV too high (12%). On SiC those of a C adatom over a second-layer C, which may not be the measured centre, were 2.01 eV too high (62%). Against 46 measured levels of main-group defects in bulk crystals, placed in the middle of such stacks' channels, HSE06 gave a value for 43, and was 0.13 eV off on average (7% of the gap). That missed our marks, but beat predicting no change between like cases. Against 24 measured levels of transition metals placed likewise, HSE06 was 0.18 eV off on average (13% of the gap). That passed our check. Against 9 measured levels in insulators, which are less surely assigned, HSE06 gave a value for 7, and was 0.54 eV off on average (8% of the insulator's calculated gap), mostly too low. That missed our marks, but beat predicting no change between like cases. Against 36 measured valence offsets at insulators, HSE06 was 0.73 eV off on average (36% of their size), mostly too low. That missed our marks, but beat predicting no change between like cases. HSE06's isotropic hyperfine couplings were a median of 22% from 9 measured ones. That missed our marks, but beat predicting no change between like cases. For Al₂O₃ on As-terminated In₀.₅Ga₀.₅As(001), the HSE06 barrier for holes from In₀.₅Ga₀.₅As into amorphous Al₂O₃, as a mean over its interfaces, is 1.17 eV (44%) over one laboratory's measurement. For Al₂O₃ on As-terminated In₀.₅Ga₀.₅As(001), the HSE06 barrier for electrons from the valence edge of In₀.₅Ga₀.₅As into amorphous Al₂O₃, as a mean over its interfaces, is 1.76 eV (52%) under the median of 2 laboratories' measurements. On Al₂O₃ on As-terminated In₀.₅Ga₀.₅As(001): Its faces' As was allowed to bond to the film's metal but not to O, which sets a large dipole. Seven As atoms there are threefold. In HSE06 the film's bands, and probably its defects' levels with them, lie 1.7 eV lower against the channel than on a cation-terminated (001) face, and the barrier for electrons is 1.1 eV in place of 2.8. Measured barriers are nearer the latter."], "members": [{"member": "2 H", "note": "In HSE06 these two charges are never the lowest together. Bare: In HSE06 these atoms have left their sites in the clean stack, by up to 2.2 Å: in charge 0, As103. The energies and levels of such a charge include that rearrangement. With the passivant: In charge −2 the atoms ended in different forms in HSE06 and r²SCAN, so part of their difference is one of structure.", "HSE06": 0.24, "HISS": 0.44, "TASK": 0.18, "r²SCAN": 0.07}, {"member": "2 N in place of 2 O beside it", "note": "In HSE06 these two charges are never the lowest together. Bare: In HSE06 these atoms have left their sites in the clean stack, by up to 2.2 Å: in charge 0, As103. The energies and levels of such a charge include that rearrangement. With the passivant: In HSE06 these atoms have left their sites in the clean stack, by up to 2.2 Å: in charge 0, Al119, Al180 and Al213; in charge −2, N248. The energies and levels of such a charge include that rearrangement. With the passivant: In charge −2 the atoms ended in different forms in HSE06 and r²SCAN, so part of their difference is one of structure. With the passivant: In HSE06's charge 0 the stack has rebonded well beyond the defect, and an atom over 5 Å away has moved by over 1 Å. Its energy and levels include that rearrangement.", "HSE06": 0.23, "HISS": 0.43, "TASK": 0.5, "r²SCAN": 0.17}], "agreement": {"margin": 0.05, "HISS against HSE06": {"on_each_member's_sign": {"agree": 2, "disagree": 0}, "on_each_pair's_order": {"agree": 0, "disagree": 0, "too_close_to_tell": 1}, "mean_difference": 0.2, "mean_absolute_difference_as_percent_of_the_mean_size": 85.1, "mean_absolute_difference_in_changes_between_members_as_percent_of_their_mean_size": null}, "TASK against HSE06": {"on_each_member's_sign": {"agree": 2, "disagree": 0}, "on_each_pair's_order": {"agree": 0, "disagree": 0, "too_close_to_tell": 1}, "mean_difference": 0.105, "mean_absolute_difference_as_percent_of_the_mean_size": 70.2, "mean_absolute_difference_in_changes_between_members_as_percent_of_their_mean_size": null}, "r²SCAN against HSE06": {"on_each_member's_sign": {"agree": 2, "disagree": 0}, "on_each_pair's_order": {"agree": 0, "disagree": 0, "too_close_to_tell": 1}, "mean_difference": -0.115, "mean_absolute_difference_as_percent_of_the_mean_size": 48.9, "mean_absolute_difference_in_changes_between_members_as_percent_of_their_mean_size": null}}}, {"quantity": "the level +1/−1 with the passivant, in eV over the valence edge of In₀.₅Ga₀.₅As", "methods_and_checks": ["Plane-wave PAW DFT, with waves that fade out about a cutoff of 510 eV and end at 561, the one k-point (¼, ¼, ¼) and 0.01 eV of Gaussian smearing. The meta-GGA r²SCAN and the screened hybrid HSE06 each relaxed all the atoms, at a fixed lattice. The learned potential PET-MAD proposed the forms. Each defect is in its lowest held charge, and a group such as OH is whole unless a note says otherwise. A layer's band edges are calculated apart, in the same functional on a k-mesh, and lined up by the potential at its inner atoms. They are the bulk material's, and lack a thin layer's confinement, though a monolayer's are those of the lone sheet. A crystal's have r²SCAN's shift from spin–orbit coupling, which nothing else has, and a glass's lie in the tails of its bands. Against 10 measured activation energies of H₂'s reaction with dangling bonds and of the H's loss, with zero-point terms, HSE06 was 0.35 eV off on average (16% of their size). That missed our marks, but beat predicting no change between like cases. The others' mean misses were: HISS 0.36 eV (17%), r²SCAN 0.39 eV (18%). At the Si and Ge of a channel, its barriers counted from H₂ in the gas were on average 0.33 eV too low (21%), and its energies to free an H atom 0.48 eV too high (18%). Some of the measured barriers count from H₂ dissolved in the oxide, which could move that first error by 0.1 eV (6%) either way. Those are all in Si, SiGe, SiC or SiO₂, and no other material's, passivant's or step's energy was checked. r²SCAN's anharmonic X–H stretches were on average 2.6% from 12 measured ones, some of them on free surfaces. That failed our check, as it did no better between like cases than predicting no change. Against 10 measured levels of dangling bonds at Si and SiC under SiO₂, HSE06 was 0.58 eV off on average (28% of the gap). That failed our check, as it did no better between like cases than predicting no change. On Si its +1/0 levels were on average 0.31 eV too low (28%), and its 0/−1 levels 0.13 eV too high (12%). On SiC those of a C adatom over a second-layer C, which may not be the measured centre, were 2.01 eV too high (62%). Against 46 measured levels of main-group defects in bulk crystals, placed in the middle of such stacks' channels, HSE06 gave a value for 43, and was 0.13 eV off on average (7% of the gap). That missed our marks, but beat predicting no change between like cases. Against 24 measured levels of transition metals placed likewise, HSE06 was 0.18 eV off on average (13% of the gap). That passed our check. Against 9 measured levels in insulators, which are less surely assigned, HSE06 gave a value for 7, and was 0.54 eV off on average (8% of the insulator's calculated gap), mostly too low. That missed our marks, but beat predicting no change between like cases. Against 36 measured valence offsets at insulators, HSE06 was 0.73 eV off on average (36% of their size), mostly too low. That missed our marks, but beat predicting no change between like cases. HSE06's isotropic hyperfine couplings were a median of 22% from 9 measured ones. That missed our marks, but beat predicting no change between like cases. For Al₂O₃ on As-terminated In₀.₅Ga₀.₅As(001), the HSE06 barrier for holes from In₀.₅Ga₀.₅As into amorphous Al₂O₃, as a mean over its interfaces, is 1.17 eV (44%) over one laboratory's measurement. For Al₂O₃ on As-terminated In₀.₅Ga₀.₅As(001), the HSE06 barrier for electrons from the valence edge of In₀.₅Ga₀.₅As into amorphous Al₂O₃, as a mean over its interfaces, is 1.76 eV (52%) under the median of 2 laboratories' measurements. On Al₂O₃ on As-terminated In₀.₅Ga₀.₅As(001): Its faces' As was allowed to bond to the film's metal but not to O, which sets a large dipole. Seven As atoms there are threefold. In HSE06 the film's bands, and probably its defects' levels with them, lie 1.7 eV lower against the channel than on a cation-terminated (001) face, and the barrier for electrons is 1.1 eV in place of 2.8. Measured barriers are nearer the latter."], "members": [{"member": "Cl", "note": "In HSE06's charge −1 the passivated vacancy has moved or spread, by the test that the bare one has. Such a charge's energies and levels include that rearrangement. Bare: In HSE06 these atoms have left their sites in the clean stack, by up to 2.2 Å: in charge 0, As103. The energies and levels of such a charge include that rearrangement. With the passivant: In HSE06 these atoms have left their sites in the clean stack, by up to 1.7 Å: in charge −1, O151. The energies and levels of such a charge include that rearrangement. With the passivant: In charge −1 the atoms ended in different forms in HSE06 and r²SCAN, so part of their difference is one of structure.", "HSE06": 0.58, "HISS": 0.76, "TASK": 0.68, "r²SCAN": 0.41}, {"member": "H", "note": "In HSE06's charge +1 the passivant has left the vacancy's neighbours, and bonds only to O191. The stack's own As103 lies within 1.2 Å of the vacant site, so that charge's energies and levels aren't those of an open vacancy. Bare: In HSE06 these atoms have left their sites in the clean stack, by up to 2.2 Å: in charge 0, As103. The energies and levels of such a charge include that rearrangement. With the passivant: In HSE06 these atoms have left their sites in the clean stack, by up to 2.1 Å: in charge +1, As103. The energies and levels of such a charge include that rearrangement. With the passivant: In HSE06's charge +1 the vacancy isn't open. As in the bare defect, As103 has moved to 1.1 Å from the vacant site and bonded to two of its Al. Charge 0 and −1 lack that, and have the H in the vacancy, so their levels with +1 join two forms."}, {"member": "N", "note": "Bare: In HSE06 these atoms have left their sites in the clean stack, by up to 2.2 Å: in charge 0, As103. The energies and levels of such a charge include that rearrangement.", "HSE06": -0.27, "HISS": -0.25, "TASK": -0.29, "r²SCAN": -0.4}]}]}